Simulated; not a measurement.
{"formula": "C22H20CoN6O10", "space_group": "P-1", "property": "magnetic ground state among collinear orders", "method": {"name": "r²SCAN+rVV10", "program": "dft", "known_error": "On insulators without a U in our tests, it told rightly whether a magnet has a net moment or is an antiferromagnet in 124 of 135, missed measured ordered moments by 0.4 μB on average, and gave an order to 9 of 22 that really have none. Its competing phases and elements may have used any of our builds. Put on one zero, their energies agreed within 0.13 meV per atom in nine of ten, but about one magnetic run in fifty ended in another state."}, "notes": ["The moments are spins alone, and a site's is that within a sphere whose radius is about 0.4 of its atom's shortest bond.", "Without a U, the gap in r²SCAN+rVV10 of a compound with moments on an open d shell can be several times too narrow."], "caution": "Some of these results are doubtful; see the notes after them.", "structure": {"cell": {"a": 4.912, "b": 6.427, "c": 18.702, "alpha": 80.95, "beta": 82.6, "gamma": 70.05}, "sites": [["Co", "1a", 0, 0, 0], ["C", "2i", 0.0532, 0.704, 0.1329], ["C", "2i", 0.0635, 0.0785, 0.4984], ["C", "2i", 0.1026, 0.4603, 0.2603], ["C", "2i", 0.1406, 0.6355, 0.2029], ["C", "2i", 0.1155, 0.373, 0.9106], ["C", "2i", 0.187, 0.1208, 0.5589], ["C", "2i", 0.2063, 0.9893, 0.6265], ["C", "2i", 0.2832, 0.9167, 0.1536], ["C", "2i", 0.298, 0.2979, 0.5506], ["C", "2i", 0.3374, 0.0365, 0.68], ["C", "2i", 0.4236, 0.3339, 0.6076], ["O", "2i", 0.0395, 0.6654, 0.7562], ["O", "2i", 0.1648, 0.2692, 0.9734], ["O", "2i", 0.198, 0.4322, 0.3192], ["O", "2i", 0.2039, 0.5333, 0.8834], ["O", "2i", 0.3802, 0.7902, 0.9522], ["N", "2i", 0.1447, 0.8798, 0.1032], ["N", "2i", 0.285, 0.7734, 0.2142], ["N", "2i", 0.4465, 0.2042, 0.6713], ["H", "2i", 0.0817, 0.1833, 0.4475], ["H", "2i", 0.109, 0.6159, 0.8073], ["H", "2i", 0.1233, 0.8509, 0.6381], ["H", "2i", 0.2869, 0.4055, 0.4994], ["H", "2i", 0.3461, 0.6689, 0.9324], ["H", "2i", 0.3867, 0.043, 0.1463], ["H", "2i", 0.3856, 0.7696, 0.2627], ["H", "2i", 0.3569, 0.9345, 0.7324], ["H", "2i", 0.5118, 0.4691, 0.6036], ["H", "2i", 0.5518, 0.7352, 0.9805]], "relaxed_in": "r²SCAN+rVV10", "starting_structure": "a measured one from the Crystallography Open Database"}, "values": {"magnetic_order": "ferromagnetic", "kind_of_order_is_decided_in_this_method": false, "net_moment_μB_per_formula_unit": 3.0, "magnetisation_T": 0.064, "site_moments_μB": {"Co": 2.59}, "list_of_orders": [{"order": "spins opposed in all of the Co–Co pairs at 4.91 Å, none at 6.43 Å and none at 18.70 Å", "energy_meV_per_magnetic_atom": -10.3}, {"order": "spins opposed in all of the Co–Co pairs at 4.91 Å, all at 6.43 Å and all at 18.70 Å", "energy_meV_per_magnetic_atom": -10.3}, {"order": "spins opposed in none of the Co–Co pairs at 4.91 Å, none at 6.43 Å and all at 18.70 Å", "energy_meV_per_magnetic_atom": -10.1}, {"order": "spins opposed in none of the Co–Co pairs at 4.91 Å, all at 6.43 Å and none at 18.70 Å", "energy_meV_per_magnetic_atom": -10.1}, {"order": "parallel spins", "energy_meV_per_magnetic_atom": 0}]}, "ground_state": {"method": "r²SCAN+rVV10", "program": "dft", "energy_above_hull_meV_per_atom": 177}, "notes_on_the_results": {"notes": ["By their coarse meshes of k-points, the list's energies can be several meV off.", "Its volume ends 7% smaller than in the measured structure from which it began. The calculation leaves out thermal and zero-point expansion.", "The magnetic order is undecided, since the lowest states are too close to rank with confidence. One of them has opposed spins and no net moment, and the values are for another.", "No state is clearly lower than this one, of those found from nine collinear starts. The list's distances and energies, per Co, are from rougher runs with fewer k-points, on the structure relaxed from parallel spins. With the full k-points, and relaxed only where that promised a gain, the best other state lies 0.1 meV per Co lower. That is so slight that parallel spins are shown by convention. The list leaves out further states, from 0.0 up.", "The rougher runs and the final ones disagree by far more than their k-points explain, so they probably reached different fillings of the orbitals. So the differences from parallel spins in the list aren't couplings of the spins, and the order is in doubt.", "Other spin states of Co were relaxed from the one that is given, of a net 3 μB per Co, with any net moment held. They kept its symmetry, so another distortion could lower them. The state of 1 μB lies 176 meV per Co higher."]}}